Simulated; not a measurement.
{"formula": "CsRb2CdH5", "space_group": "I4/mcm", "property": "point defect", "of": {"defect": "H vacancy", "site": ["H", "4c", 0, 0, 0]}, "method": {"name": "HSE06 supercell at one k-point, with the atoms held where r²SCAN left them after a search in PBEsol, and corrected for its size", "program": "VASP 6.6.1, with our DFT code for the band gap and the permittivities, and pydefect 0.10.1 for the correction", "known_error": "Seven anion vacancies' levels were 0.5 eV from measured ones on average."}, "notes": ["The remaining notes are on the crystal's structure and ground state.", "The gap in r²SCAN is typically 20 to 30% too narrow, by our tests."], "caution": "Some of these results are doubtful; see the notes after them.", "structure": {"cell": {"a": 8.079, "c": 12.334}, "sites": [["Cs", "4a", 0, 0, 0.25], ["Rb", "8h", 0.1804, 0.6804, 0], ["Cd", "4b", 0, 0.5, 0.25], ["H", "4c", 0, 0, 0], ["H", "16l", 0.1269, 0.6269, 0.3413]], "relaxed_in": "r²SCAN", "starting_structure": "a calculated one from the Alexandria database"}, "values": {"host_band_gap_eV": 3.79, "stable_charges": [1, 0], "further_charges_may_be_stable": true, "transition_levels": [{"charges": "+1/0", "above_valence_band_eV": 2.62, "below_conduction_band_eV": 1.17}]}, "ground_state": {"method": "r²SCAN", "program": "our DFT code", "energy_above_hull_meV_per_atom": 0, "magnetic_order": "none"}, "notes_on_the_results": {"notes": ["Charges from +1 to −1 were calculated, in a supercell of 72 atoms whose images lie 11.4 Å apart. There, at one mean-value k-point, away from Γ, VASP relaxed seven defect structures with PBEsol, and then, with r²SCAN, the best at each charge that the defect held. A relaxation stops, often at its first step in the second functional, once it is predicted to gain under 4 meV more in the first or 8 meV in the second, and that gain is counted. One that runs out of steps may have up to 50 meV left. The size correction (after Kumagai and Oba) uses a static permittivity of 7.4 to 8.1 by axis. Of two sites it is on the one that is lowest at a charge of +1, by 0.74 eV in PBEsol. Its other charges were started only there, and on another site its levels may differ.", "VASP then ran HSE06 on three of the defect's structures and on the perfect cell, with the atoms held. Those are the states that were stable in r²SCAN or might become so, and the hybrid hasn't tested any other charge. The valence-band top is the perfect cell's highest level, moved by r²SCAN's step from its k-point to the true top, and the gap of 3.8 eV is HSE06's by our DFT code.", "As the Fermi level rises through the gap, the defect's charge seems to go from +1 to 0. (+1/0) lies 2.62 eV above the valence-band top and 1.17 eV below the conduction-band bottom. No negative state was found to be stable in the gap (though the crossing (0/−1) lies only 0.12 eV inside the conduction band).", "Counting from the valence-band top, the study from r²SCAN's energies, in the same gap, has (+1/0) at 2.56 eV.", "At a charge of +1, its 4 nearest Rb (at first 2.97 Å away) move about 0.2 Å outwards, and its 2 nearest Cs (at first 3.08 Å away) move about 0.15 Å outwards. At a charge of 0, with one unpaired electron and 72% of the atoms' spin on four Rb, its 4 nearest Rb (at first 2.97 Å away) move about 0.1 Å outwards, and its 2 nearest Cs (at first 3.08 Å away) move about 0.05 Å outwards.", "The study in r²SCAN has these doubts, which the hybrid hasn't tested. A separate search, for the crystal's doping limits, found this defect lower, with a formation energy at the valence-band top of 3.42 eV at a charge of −1, though perhaps on another site. So a stable charge or a level may be missing or wrong here.", "HSE06 often makes so wide a gap too narrow, by a few tenths of an eV or, in the widest, by over 2 eV, so levels may lie further from one edge or both than is given, and one just inside the true gap may be missed."]}, "run_times": {"this_property": ["Our DFT code, r²SCAN single point (18 atoms, 3×3×3 k-mesh): 7 s on 4 vCPUs (Intel Xeon).", "Our DFT code, HSE06 single point with band energies (18 atoms, 16 k-points, bands at 1 k-point): 44 s on 16 vCPUs (Intel Xeon).", "Our DFT code, r²SCAN single point with band energies (18 atoms, 75 k-points, bands at 4 k-points): 11 s on 4 vCPUs (Intel Xeon).", "Our DFT code, r²SCAN DFPT Γ-point phonons, permittivity and Born charges with their ground state (18 atoms, 3×3×3 k-mesh, further k-points of its own for the field's response): 42 s on 16 vCPUs (Intel Xeon).", "pydefect, finite-size charge corrections, 8 runs: 1 to 4 s each on 4 vCPUs (AMD EPYC), summing to 19 s.", "Its runs, timed or not, include those on the perfect crystal, and the semilocal search for the defect's structures."]}}